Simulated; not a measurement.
{"formula": "Cs4CaBr6", "space_group": "R-3c", "property": "spin–orbit splittings at the band edges", "method": {"name": "r²SCAN with spin–orbit coupling", "program": "dft", "known_error": "In our tests on 11 semiconductors with no atom heavier than tellurium, r²SCAN's split-off energies were typically 5% under the measured ones (in Carrier and Wei, arXiv:cond-mat/0403409), while its gaps are usually too narrow, and its spin splittings have had only one test against measurement (Sakano et al., arXiv:1205.3005)."}, "notes": ["The bands, and so the gap, were made self-consistent with spin–orbit coupling, with no atom moved.", "The crystal has an inversion, which with time reversal keeps every level twofold, so no band's spins are split.", "The remaining notes are on the crystal's structure and ground state.", "The gap of a halide in r²SCAN+rVV10 is typically 25 to 35% too narrow, by our tests."], "values": {"r²SCAN_gap_without_the_coupling_eV": 5.04, "r²SCAN_gap_with_the_coupling_eV": 4.87, "valence_top_at": "Γ", "conduction_bottom_at": "Γ", "valence_spin_splitting_meV": 0, "valence_spin_splitting_coefficient_α_eV_Å": 0, "conduction_spin_splitting_meV": 0, "conduction_spin_splitting_coefficient_α_eV_Å": 0}, "structure": {"cell": {"a": 13.484, "c": 17.21}, "sites": [["Cs", "6a", 0, 0, 0.25], ["Cs", "18e", 0.3704, 0, 0.25], ["Ca", "6b", 0, 0, 0], ["Br", "36f", 0.0254, 0.1872, 0.4022]], "relaxed_in": "r²SCAN+rVV10", "starting_structure": "a calculated one from the Alexandria database"}, "ground_state": {"method": "r²SCAN+rVV10", "program": "dft", "energy_above_hull_meV_per_atom": 2, "magnetic_order": "none"}, "notes_on_the_results": {"notes": ["Without the coupling, neither edge is a threefold level that lies clear of the other bands, so no split-off energy is given."]}, "run_times": {"this_property": ["r²SCAN single point, 2 runs (22 atoms): 26 s (3×3×3 k-mesh) and 39 s (54 k-points) on 4 vCPUs (Intel Xeon).", "r²SCAN single point with band energies (22 atoms, 3×3×3 k-mesh, bands at 24 k-points): 21 s on 16 vCPUs (Intel Xeon).", "r²SCAN single point with band energies (22 atoms, 3×3×3 k-mesh, bands at 3 k-points): 29 s on 4 vCPUs (Intel Xeon).", "r²SCAN+SOC single point with band energies (22 atoms, 3×3×3 k-mesh, with a search for the band edges over many further k-points): 19 s on 16 vCPUs (Intel Xeon).", "Together these used 17 vCPU-minutes."]}}